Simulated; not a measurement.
{"formula": "ZnMo2O7", "space_group": "P2_1", "property": "point defect", "of": {"defect": "Cl on O's site", "site": ["O", "2a", 0.2543, 0.7882, 0.409]}, "method": {"name": "HSE06 supercell at one k-point, with the atoms held where r²SCAN left them after a search in PBEsol, and corrected for its size", "program": "VASP 6.6.1, with our DFT code for the band gap and the permittivities, and pydefect 0.10.1 for the correction"}, "notes": ["Only the nearest neighbours are listed, so longer bonds may be left out.", "The remaining notes are on the crystal's structure and ground state.", "In a wide-gap oxide of Ti, V, Nb, Ta, Mo or W, the gap in r²SCAN is typically 0 to 15% below the measured edge of absorption, by our tests."], "caution": "Some of these results are doubtful; see the notes after them.", "values": {"host_band_gap_eV": 4.85, "stable_charges": [1, 0, -1], "transition_levels": [{"charges": "+1/0", "above_valence_band_eV": 3.25, "below_conduction_band_eV": 1.6}, {"charges": "0/-1", "above_valence_band_eV": 4.76, "below_conduction_band_eV": 0.09}]}, "structure": {"cell": {"a": 5.303, "b": 8.843, "c": 7.757, "beta": 84.76}, "sites": [["Zn", "2a", 0.148, 0, 0.3988], ["Mo", "2a", 0.3249, 0.4749, 0.8893], ["Mo", "2a", 0.3853, 0.6155, 0.3385], ["O", "2a", 0.0248, 0.5058, 0.8195], ["O", "2a", 0.1965, 0.4894, 0.4658], ["O", "2a", 0.2543, 0.7882, 0.409], ["O", "2a", 0.3099, 0.0889, 0.5983], ["O", "2a", 0.4023, 0.2853, 0.8654], ["O", "2a", 0.3266, 0.5333, 0.1191], ["O", "2a", 0.4558, 0.0772, 0.244]], "relaxed_in": "r²SCAN", "starting_structure": "a calculated one from the Alexandria database"}, "ground_state": {"method": "r²SCAN", "program": "our DFT code", "energy_above_hull_meV_per_atom": 52, "magnetic_order": "none"}, "notes_on_the_results": {"notes": ["Charges from +1 to −1 were calculated, in a supercell of 60 atoms whose images lie 9.8 Å apart. There, at one mean-value k-point, away from Γ, VASP relaxed 13 defect structures with PBEsol, and then, with r²SCAN, the best at each charge that the defect held. A relaxation stops, often at its first step in the second functional, once it is predicted to gain under 4 meV more in the first or 8 meV in the second, and that gain is counted. One that runs out of steps may have up to 50 meV left. The size correction (after Kumagai and Oba) uses a static permittivity of 6.3 to 8.3 by axis. Of three sites it is on the one that is lowest at a charge of +1, by 0.05 and 0.74 eV in PBEsol. Its other charges were started only there, and on another site its levels may differ. Of the seven sites that O has, only three were calculated.", "VASP then ran HSE06 on three of the defect's structures and on the perfect cell, with the atoms held. Those are the states that were stable in r²SCAN or might become so, and the hybrid hasn't tested any other charge. The valence-band top is the perfect cell's highest level, moved by r²SCAN's step from its k-point to the true top, and the gap of 4.9 eV is HSE06's by our DFT code.", "As the Fermi level rises through the gap, the defect's charge goes from +1 to 0, then −1. (+1/0) lies 3.25 eV above the valence-band top and 1.60 eV below the conduction-band bottom. (0/−1) lies 4.76 eV above the valence-band top and 0.09 eV below the conduction-band bottom.", "Counting from the valence-band top, the study from r²SCAN's energies, in the same gap, has (+1/0) at 3.37 eV; (0/−1) at 4.50 eV.", "At a charge of +1, it has 1 Mo at 2.36 Å, 1 Zn at 2.44 Å and 2 O at 2.82 to 2.88 Å, where O had 1 Mo at 1.74 Å, 1 Zn at 1.96 Å and 2 O at 2.68 Å, and lies 0.8 Å off the site. At a charge of 0, with one unpaired electron and 72% of the atoms' spin on one Mo, it has 1 Zn at 2.38 Å, 1 Mo at 2.43 Å and 1 O at 2.86 Å, where O had 1 Mo at 1.74 Å, 1 Zn at 1.96 Å and 1 O at 2.69 Å, and lies 1.0 Å off the site. At a charge of −1, it has 1 Zn at 2.38 Å, 1 Mo at 2.43 Å and 1 O at 2.86 Å, where O had 1 Mo at 1.74 Å, 1 Zn at 1.96 Å and 1 O at 2.69 Å, and lies 1.1 Å off the site.", "At a charge of −1, HSE06 leaves a force of 0.8 eV/Å, net of any in the perfect cell, on an atom, so that state might gain up to some tenths of an eV by relaxing.", "The level (0/−1) lies so near the conduction-band bottom that the charge −1 may not be stable. In the study in r²SCAN, the last electron at a charge of −1 is bound hardly more deeply, if at all, than one that traps itself in the perfect crystal, which gains 0.72 eV with its self-interaction avoided. So it may belong or pass to the host, and that charge may not be stable. In such a compound of Mo, HSE06's gap may be too wide as well as too narrow, and the levels' depths err with it.", "The remaining notes are on the crystal's structure and ground state.", "The crystal's relaxation moved far from the starting structure."], "on_the_method": {"known_error": "Twenty donors' levels were 0.13 eV from measured ones on average, but the eight deeper than 0.1 eV were 0.3 off and the worst 1.2."}}, "run_times": {"this_property": ["Our DFT code, r²SCAN single point (20 atoms, 36 k-points): 18 s on 4 vCPUs (AMD EPYC).", "Our DFT code, HSE06 single point with band energies (20 atoms, 20 k-points, bands at 4 k-points): 2.8 min on 16 vCPUs (Intel Xeon).", "Our DFT code, r²SCAN single point with band energies (20 atoms, 60 k-points, bands at 4 k-points): 26 s on 4 vCPUs (AMD EPYC).", "Our DFT code, r²SCAN DFPT Γ-point phonons, permittivity and Born charges with their ground state (20 atoms, 36 k-points, further k-points of its own for the field's response): 78 s on 16 vCPUs (AMD EPYC).", "pydefect, finite-size charge corrections, 14 runs: 2 to 3 s each on 4 vCPUs, summing to 33 s.", "Its runs, timed or not, include those on the perfect crystal, and the semilocal search for the defect's structures."]}}